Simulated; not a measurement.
{"formula": "Rb4AuI2Br", "space_group": "P2/m", "property": "refractive index and optical absorption", "method": {"name": "r²SCAN+rVV10 by independent particles, moved to HSE06's gap, without excitons, local fields, phonons or spin–orbit coupling", "program": "dft", "known_error": "In our tests on 54 crystals with direct gaps over 1.2 eV, it missed the refractive index measured below the gap by 3% on average, while Abbe numbers were about a quarter too high, and absorption near the edge was often only half the measured."}, "notes": ["If p, d or f levels of Au and I form a band edge, spin–orbit coupling mixes them, which can shrink the spread between polarisations.", "The onsets share the error of HSE06's gap. In our tests on 150 semiconductors to which it gave 1 to 4 eV, HSE06 missed the measured gap by 0.3 eV on average, and was up to about 1 eV too narrow in ionic ones.", "Coordinates of k are in the reciprocal axes of the conventional cell.", "The remaining notes are on the crystal's structure and ground state.", "In our tests on compounds of Rh, Ir, Pd, Pt or Au with oxygen or a halogen, the gap in r²SCAN+rVV10 was typically 30 to 50% narrower than HSE06's, which may itself be too wide.", "With spin–orbit coupling a gap in r²SCAN+rVV10 is usually too narrow, so it needn't be nearer the real one than the gap without."], "caution": "Some of these results are doubtful; see the notes after them.", "structure": {"cell": {"a": 8.683, "b": 5.002, "c": 8.655, "beta": 109.45}, "sites": [["Rb", "2m", 0.2569, 0, 0.7673], ["Rb", "2n", 0.2459, 0.5, 0.2337], ["Au", "1a", 0, 0, 0], ["I", "1f", 0, 0.5, 0.5], ["I", "1g", 0.5, 0, 0.5], ["Br", "1e", 0.5, 0.5, 0]], "relaxed_in": "r²SCAN+rVV10", "starting_structure": "a calculated one from the Alexandria database"}, "values": {"refractive_index_at_long_wavelengths": 1.78, "electronic_permittivity": 3.19, "refractive_index_at_589_nm": 1.85, "refractive_index_at_589_nm_by_polarisation": {"at 4° from a": 1.84, "nearly perpendicular to the ab plane": 1.85, "along b": 1.85}, "birefringence_at_long_wavelengths": 0.007, "birefringence_at_589_nm": 0.011, "abbe_number": 16, "onset_of_direct_absorption_at_1_per_μm_eV": 3.94, "onset_above_band_gap_eV": 0.01, "onset_of_direct_absorption_at_10_per_μm_eV": 4.12, "direct_absorption_at_589_nm_per_μm": 0, "efficiency_of_an_ideal_solar_cell_0.5_μm_thick_by_direct_absorption_percent": 0.1}, "ground_state": {"method": "r²SCAN+rVV10", "program": "dft", "energy_above_hull_meV_per_atom": 35, "magnetic_order": "none"}, "notes_on_the_results": {"notes": ["Every transition is moved up by 0.28 eV, which makes the least direct gap 3.94 eV, as in HSE06. That is also its band gap.", "The transition across r²SCAN+rVV10's least direct gap, at the zone-boundary point k = (0, 0.5, 0), is allowed: its Kane energy 2|p|²/m is 2.20 eV, as a mean over polarisations.", "Some polarisation reaches 1 per μm at 3.94 eV, and at 4.18 eV all of them do, a spread of 0.24 eV. The first polarisation lies along b and the last at 26° from c, 90° apart.", "Up to 11 eV, the mean ε₂, smoothed by 0.1 eV, has peaks of 4.5 at 5.0 eV, 2.9 at 7.5 eV and 4.1 at 9.3 eV.", "Spin–orbit coupling, which is left out, narrows the least direct gap by 0.07 eV, and may move the onsets by as much."]}, "run_times": {"this_property": ["HSE06 single point with band energies (8 atoms, 18 k-points, bands at 8 k-points): 13 s on 16 vCPUs (AMD EPYC).", "r²SCAN+rVV10 single point with independent-particle optics (8 atoms, 54 k-points, 107 bands, k·p interpolation between the k-points): 67 s on 4 vCPUs (Intel Xeon).", "r²SCAN+rVV10 single point with independent-particle optics (8 atoms, 54 k-points, 1 k-point for the optics, 27 empty bands): 16 s on 4 vCPUs (AMD EPYC).", "Together these used 9.0 vCPU-minutes."]}}